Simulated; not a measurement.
{"material": "HfPd₃ on Ga₂AsP(110)", "family": "metallic compounds on III–V and II–VI semiconductors", "design": {"semiconductor": "Ga2AsP", "face": "(110)", "contact": "HfPd3"}, "name": "HfPd₃ on Ga₂AsP(110)", "semiconductor": "Ga2AsP", "semiconductor_face": "(110)", "contact": "HfPd3", "contact_structure": "relaxed from COD 1523506", "contact_space_group": "P6_3/mmc", "spin": "none, so any magnetic order is left out", "terminating_element": null, "segregated_element": null, "method": "Periodic cells of alternating semiconductor and contact, each with two interfaces and its own orientation of the contact, which takes the strain. The learned potential PET-MAD chose each cell's endings and arrangement. Our DFT code then relaxed all but the semiconductor's middle in r²SCAN (PAW, 480 eV). A barrier joins r²SCAN's Fermi level to the bulk's HSE06 band edges through the electrostatic potential in that middle, with spin–orbit coupling in the valence edge. It and the interface energy are means of the cell's two interfaces. The interface energy is against the bulk semiconductor and the strained contact, whose strain energy is the learned potential's, at the chemical potentials given, which are in the middle of any range that is left free, and against the pure element for any added atoms. That with no reservoir has each cell at the potentials that favour it least, of those that the two crystals allow with the difference between the two mixed elements held as given. A relaxation has settled once its forces are under 0.12 eV/Å and the next step promises under 0.03 eV, or once they are under 0.35 eV/Å and two steps have gained under 0.03 eV.", "check_against_measurements": {"summary": "This method failed its comparison with measurements on such contacts. Against 47 published barriers of cleanly laid contacts on III–V crystals, nearly all pure metals and two on an antimony-covered face, it was 0.30 eV off (root mean square), and 0.19 eV too low on average. The difference between two contacts on one crystal was 0.22 eV off, which is worse than the 0.17 eV of predicting none, though the difference between two semiconductors under one metal did beat that. These compounds, the ordered alloys and interface energies are unchecked. So these values are this method's, and aren't known to be a real contact's.", "properties": {}}, "notes": ["with one cell, the barrier is that of the arrangement found, and another search could give a different one", "arsenic's chemical potential is against its layers as r²SCAN relaxed them, which lie much further apart than in grey arsenic", "every interface is clean and at 0 K; the search lets the outer 3 to 4 Å of each crystal mix, which for a reactive metal can take up most or all of the contact, as that may be only 11 Å thick", "the search is short and can miss the lowest arrangement, and the barriers have no image lowering or band bending", "the k-mesh is shifted to leave out the zone's centre, so states at a band's very edge aren't sampled; a negative barrier means that the Fermi level lies in the band, and its size is rough", "VASP supplied the band edges' small steps from the k-mesh to the true extrema, and the spin–orbit shift", "the two mixed elements' chemical potentials differ as the energies of formation of GaAs and GaP do, or as nearly as the contact allows", "Ga₂AsP is an ordered crystal, which stands for the alloy with equal parts"], "electron_barrier_eV": 1.03, "hole_barrier_eV": 0.77, "hse06_band_gap_eV": 1.81, "interface_energy_J_per_m2": 1.07, "interface_energy_with_no_reservoir_J_per_m2": 1.07, "values_are": "means over the cells", "cells_without_a_result": 0, "barrier_standard_error_eV": 0.14, "barrier_standard_error_is": "from the 0.14 eV by which such a contact's cells usually scatter", "chemical_potentials_against_the_elements_eV": {"Ga": -0.44, "As": -0.44, "P": -0.59, "Hf": -1.78, "Pd": -0.59}, "cells": [{"contact_face": "(0001)", "contact_strains_percent": [0.9, -1.1], "area_angstrom2": 109.3, "formula": "As35Ga65Hf36P30Pd108", "electron_barrier_eV": 1.03, "hole_barrier_eV": 0.77, "interface_energy_J_per_m2": 1.07, "k_mesh": [6, 2, 1], "largest_force_eV_per_angstrom": 0.053, "relaxation_settled": true, "thickest_mixed_layer_angstrom": 0.0, "contact_atoms": 144, "contact_atoms_over_3.6_angstrom_from_the_semiconductors": 112, "structure_from_the_learned_potential": {"lattice_angstrom": [[0.0, 5.561, 0.0], [-19.652, 0.0, 0.0], [-7.921, -0.022, 46.54]], "species": ["Pd", "Pd", "Pd", "Pd", "Pd", "Pd", "Pd", "Pd", "Pd", "Pd", "Pd", "Pd", "Hf", "Hf", "Hf", "Hf", "Hf", "Hf", "Hf", "Hf", "Pd", "Pd", "Pd", "Pd", "Pd", "Pd", "Pd", "Pd", "Pd", "Pd", "Pd", "Pd", "As", "As", "Ga", "As", "Ga", "Ga", "As", "Ga", "As", "Ga", "P", "P", "P", "P", "Ga", "Ga", "Ga", "Ga", "Ga", "P", "Ga", "Ga", "Ga", "Ga", "Ga", "As", "As", "As", "As", "As", "Ga", "P", "Ga", "P", "Ga", "P", "Ga", "P", "Ga", "P", "As", "Ga", "As", "Ga", "As", "Ga", "As", "Ga", "As", "Ga", "Ga", "P", "Ga", "P", "Ga", "P", "Ga", "P", "Ga", "P", "As", "Ga", "As", "Ga", "As", "Ga", "As", "Ga", "As", "Ga", "Ga", "P", "Ga", "P", "Ga", "P", "Ga", "P", "Ga", "P", "As", "Ga", "As", "Ga", "As", "Ga", "As", "Ga", "As", "Ga", "Ga", "P", "Ga", "P", "Ga", "P", "Ga", "P", "Ga", "P", "As", "As", "As", "As", "As", "Ga", "Ga", "Ga", "Ga", "Ga", "P", "Ga", "Ga", "Ga", "Ga", "Ga", "P", "P", "P", "P", "Ga", "Ga", "As", "Ga", "As", "Ga", "As", "Ga", "As", "As", "Pd", "Pd", "Pd", "Pd", "Pd", "Pd", "Pd", "Pd", "Pd", "Pd", "Pd", "Pd", "Hf", "Hf", "Hf", "Hf", "Hf", "Hf", "Hf", "Hf", "Pd", "Pd", "Pd", "Pd", "Pd", "Pd", "Pd", "Pd", "Pd", "Pd", "Pd", "Pd", "Pd", "Pd", "Pd", "Pd", "Pd", "Pd", "Pd", "Pd", "Pd", "Pd", "Pd", "Pd", "Hf", "Hf", "Hf", "Hf", "Hf", "Hf", "Hf", "Hf", "Pd", "Pd", "Pd", "Pd", "Pd", "Pd", "Pd", "Pd", "Pd", "Pd", "Pd", "Pd", "Pd", "Pd", "Pd", "Pd", "Pd", "Pd", "Pd", "Pd", "Pd", "Pd", "Pd", "Pd", "Hf", "Hf", "Hf", "Hf", "Hf", "Hf", "Hf", "Hf", "Pd", "Pd", "Pd", "Pd", "Pd", "Pd", "Pd", "Pd", "Pd", "Pd", "Pd", "Pd", "Pd", "Pd", "Pd", "Pd", "Pd", "Pd", "Pd", "Pd", "Pd", "Pd", "Pd", "Pd", "Hf", "Hf", "Hf", "Hf"], "cartesian_positions_angstrom": [[-17.967, 3.21, -16.385], [-15.56, 1.823, -16.376], [-0.801, 1.747, -16.376], [-5.727, 1.865, -16.361], [-13.058, 0.462, -16.37], [-10.62, 4.72, -16.354], [-8.147, 3.264, -16.352], [-3.245, 0.426, -16.364], [-15.542, 4.584, -16.365], [-5.724, 4.61, -16.346], [-10.646, 1.891, -16.326], [-0.829, 4.587, -16.341], [-3.249, 3.202, -16.304], [-13.082, 3.232, -16.28], [-18.026, 0.405, -16.272], [-8.191, 0.51, -16.244], [-19.617, 3.118, -14.231], [-9.8, 3.401, -14.192], [-14.717, 0.417, -14.198], [-4.882, 0.438, -14.19], [-12.273, 4.746, -14.08], [-7.293, 4.685, -14.075], [-14.728, 3.159, -14.065], [-17.15, 1.821, -14.055], [-2.405, 1.747, -14.049], [-4.887, 3.156, -14.042], [-17.166, 4.598, -14.052], [-2.445, 4.564, -14.04], [-7.327, 1.893, -13.959], [-12.29, 1.904, -13.961], [-19.63, 0.391, -13.939], [-9.815, 0.625, -13.893], [-4.004, 4.354, -11.908], [-15.635, 4.366, -11.883], [-2.002, 2.854, -11.844], [-19.639, 4.394, -11.85], [-17.636, 2.835, -11.808], [-13.677, 2.714, -11.787], [-11.626, 4.025, -11.82], [-5.97, 2.652, -11.774], [-7.996, 4.046, -11.806], [-9.788, 2.204, -11.741], [-1.981, 1.477, -9.872], [-13.721, 1.361, -9.847], [-17.661, 1.473, -9.848], [-5.918, 1.355, -9.814], [-11.781, 5.524, -9.845], [-7.854, 5.515, -9.818], [-3.924, 5.665, -9.821], [0.005, 5.739, -9.809], [-15.715, 5.664, -9.804], [-9.813, 1.255, -9.664], [-13.752, 2.706, -7.868], [-5.881, 2.707, -7.849], [-1.957, 2.765, -7.869], [-17.685, 2.772, -7.858], [-9.824, 2.726, -7.798], [0.002, 4.217, -7.893], [-3.928, 4.176, -7.889], [-15.708, 4.175, -7.878], [-11.801, 4.134, -7.855], [-7.84, 4.122, -7.838], [-15.724, 0.043, -5.896], [-17.687, 1.402, -5.908], [-11.802, 0.035, -5.896], [-13.763, 1.382, -5.898], [-7.849, 0.038, -5.891], [-9.826, 1.363, -5.87], [-3.918, 0.04, -5.899], [-5.882, 1.377, -5.89], [0.001, 0.056, -5.894], [-1.961, 1.403, -5.911], [-15.722, 4.171, -3.931], [-17.687, 2.732, -3.931], [-11.791, 4.171, -3.931], [-13.756, 2.732, -3.931], [-7.861, 4.171, -3.931], [-9.826, 2.732, -3.931], [-3.93, 4.171, -3.931], [-5.896, 2.732, -3.931], [0.0, 4.171, -3.931], [-1.965, 2.732, -3.931], [-15.722, 0.049, -1.965], [-17.687, 1.39, -1.965], [-11.791, 0.049, -1.965], [-13.756, 1.39, -1.965], [-7.861, 0.049, -1.965], [-9.826, 1.39, -1.965], [-3.93, 0.049, -1.965], [-5.896, 1.39, -1.965], [0.0, 0.049, -1.965], [-1.965, 1.39, -1.965], [-15.722, 4.171, 0.0], [-17.687, 2.732, 0.0], [-11.791, 4.171, 0.0], [-13.756, 2.732, 0.0], [-7.861, 4.171, 0.0], [-9.826, 2.732, 0.0], [-3.93, 4.171, 0.0], [-5.896, 2.732, 0.0], [0.0, 4.171, 0.0], [-1.965, 2.732, 0.0], [-15.722, 0.049, 1.965], [-17.687, 1.39, 1.965], [-11.791, 0.049, 1.965], [-13.756, 1.39, 1.965], [-7.861, 0.049, 1.965], [-9.826, 1.39, 1.965], [-3.93, 0.049, 1.965], [-5.896, 1.39, 1.965], [0.0, 0.049, 1.965], [-1.965, 1.39, 1.965], [-15.722, 4.171, 3.931], [-17.687, 2.732, 3.931], [-11.791, 4.171, 3.931], [-13.756, 2.732, 3.931], [-7.861, 4.171, 3.931], [-9.826, 2.732, 3.931], [-3.93, 4.171, 3.931], [-5.896, 2.732, 3.931], [0.0, 4.171, 3.931], [-1.965, 2.732, 3.931], [-15.712, 0.031, 5.898], [-17.689, 1.36, 5.867], [-11.79, 0.039, 5.899], [-13.752, 1.378, 5.894], [-7.864, 0.052, 5.897], [-9.828, 1.398, 5.904], [-3.945, 0.037, 5.902], [-5.902, 1.399, 5.908], [-0.014, 0.035, 5.893], [-1.981, 1.373, 5.886], [-0.021, 4.116, 7.839], [-15.712, 4.127, 7.855], [-11.804, 4.169, 7.88], [-3.934, 4.169, 7.89], [-7.864, 4.21, 7.894], [-17.688, 2.72, 7.796], [-9.828, 2.764, 7.857], [-5.906, 2.758, 7.866], [-1.979, 2.701, 7.845], [-13.76, 2.7, 7.865], [-17.701, 1.249, 9.663], [-11.8, 5.653, 9.808], [-7.867, 5.727, 9.814], [-3.94, 5.659, 9.82], [-0.008, 5.508, 9.819], [-15.734, 5.516, 9.844], [-1.945, 1.345, 9.809], [-9.854, 1.461, 9.844], [-13.793, 1.352, 9.84], [-5.884, 1.468, 9.87], [-1.891, 2.652, 11.76], [-17.716, 2.198, 11.74], [-19.513, 4.033, 11.804], [-13.836, 2.696, 11.783], [-15.882, 4.017, 11.815], [-9.878, 2.819, 11.805], [-7.872, 4.373, 11.852], [-5.854, 2.843, 11.843], [-11.877, 4.354, 11.884], [-3.854, 4.344, 11.903], [-7.887, 0.374, 13.938], [-17.703, 0.606, 13.888], [-15.227, 1.881, 13.959], [-0.54, 1.869, 13.958], [-5.42, 4.545, 14.036], [-10.352, 4.579, 14.048], [-2.977, 3.135, 14.034], [-5.463, 1.728, 14.046], [-10.362, 1.802, 14.051], [-12.787, 3.135, 14.06], [-15.246, 4.722, 14.079], [-0.569, 4.663, 14.073], [-2.985, 0.418, 14.199], [-12.805, 0.394, 14.21], [-17.72, 3.377, 14.204], [-7.904, 3.103, 14.24], [-19.327, 0.488, 16.241], [-9.494, 0.386, 16.269], [-14.438, 3.212, 16.276], [-4.62, 3.182, 16.298], [-7.037, 4.57, 16.344], [-16.872, 1.866, 16.329], [-2.143, 4.588, 16.345], [-11.977, 4.56, 16.366], [-4.623, 0.406, 16.366], [-16.897, 4.7, 16.358], [-19.372, 3.242, 16.357], [-2.141, 1.847, 16.363], [-14.46, 0.44, 16.375], [-7.066, 1.727, 16.378], [-11.957, 1.804, 16.377], [-9.552, 3.189, 16.39], [-2.983, 3.225, 18.651], [-17.727, 0.461, 18.651], [-12.817, 3.195, 18.659], [-7.899, 0.388, 18.665], [-0.517, 1.83, 18.648], [-15.267, 4.598, 18.659], [-10.342, 1.791, 18.663], [-5.428, 4.581, 18.664], [-5.435, 1.811, 18.661], [-0.516, 4.626, 18.648], [-15.259, 1.829, 18.656], [-10.352, 4.588, 18.672], [-2.971, 0.44, 18.707], [-17.717, 3.232, 18.698], [-12.808, 0.414, 18.719], [-7.891, 3.183, 18.711], [-1.35, 3.218, 20.939], [-16.096, 0.433, 20.945], [-11.183, 3.195, 20.947], [-6.266, 0.414, 20.952], [-3.813, 4.584, 20.972], [-18.557, 1.816, 20.969], [-13.646, 4.579, 20.976], [-8.729, 1.785, 20.972], [-6.24, 3.197, 20.974], [-1.324, 0.438, 20.969], [-16.069, 3.215, 20.973], [-11.156, 0.419, 20.979], [-3.813, 1.837, 20.968], [-18.553, 4.628, 20.967], [-13.646, 1.832, 20.976], [-8.731, 4.597, 20.98], [-5.434, 1.808, 23.268], [-0.522, 4.601, 23.266], [-15.265, 1.821, 23.272], [-10.352, 4.588, 23.272], [-2.977, 3.205, 23.267], [-17.719, 0.435, 23.271], [-12.808, 3.205, 23.274], [-7.893, 0.416, 23.271], [-0.52, 1.821, 23.271], [-15.264, 4.601, 23.276], [-10.351, 1.807, 23.274], [-5.434, 4.587, 23.27], [-2.978, 0.425, 23.272], [-17.72, 3.215, 23.276], [-12.81, 0.425, 23.28], [-7.894, 3.196, 23.276], [-4.607, 3.196, 25.587], [-19.347, 0.434, 25.589], [-14.441, 3.218, 25.594], [-9.524, 0.415, 25.581], [-2.142, 4.577, 25.566], [-16.884, 1.814, 25.573], [-11.975, 4.582, 25.57], [-7.06, 1.783, 25.571], [-2.143, 1.832, 25.569], [-16.888, 4.628, 25.578], [-11.975, 1.837, 25.576], [-7.057, 4.598, 25.564], [-19.37, 3.214, 25.571], [-14.463, 0.438, 25.575], [-9.547, 3.196, 25.57], [-4.631, 0.418, 25.565], [-2.967, 3.195, 27.88], [-17.709, 0.46, 27.889], [-12.801, 3.223, 27.887], [-7.885, 0.387, 27.875], [-0.526, 1.827, 27.887], [-15.27, 4.624, 27.893], [-10.35, 1.809, 27.88], [-5.433, 4.586, 27.871], [-5.443, 1.792, 27.879], [-0.518, 4.598, 27.883], [-15.269, 1.83, 27.894], [-10.356, 4.581, 27.876], [-2.981, 0.413, 27.833], [-17.725, 3.231, 27.853], [-12.818, 0.438, 27.843], [-7.898, 3.182, 27.841]]}, "structure_relaxed_in_r2scan": {"lattice_angstrom": [[0.0, 5.561, 0.0], [-19.652, 0.0, 0.0], [-7.925, -0.031, 46.517]], "species": ["Pd", "Pd", "Pd", "Pd", "Pd", "Pd", "Pd", "Pd", "Pd", "Pd", "Pd", "Pd", "Hf", "Hf", "Hf", "Hf", "Hf", "Hf", "Hf", "Hf", "Pd", "Pd", "Pd", "Pd", "Pd", "Pd", "Pd", "Pd", "Pd", "Pd", "Pd", "Pd", "As", "As", "Ga", "As", "Ga", "Ga", "As", "Ga", "As", "Ga", "P", "P", "P", "P", "Ga", "Ga", "Ga", "Ga", "Ga", "P", "Ga", "Ga", "Ga", "Ga", "Ga", "As", "As", "As", "As", "As", "Ga", "P", "Ga", "P", "Ga", "P", "Ga", "P", "Ga", "P", "As", "Ga", "As", "Ga", "As", "Ga", "As", "Ga", "As", "Ga", "Ga", "P", "Ga", "P", "Ga", "P", "Ga", "P", "Ga", "P", "As", "Ga", "As", "Ga", "As", "Ga", "As", "Ga", "As", "Ga", "Ga", "P", "Ga", "P", "Ga", "P", "Ga", "P", "Ga", "P", "As", "Ga", "As", "Ga", "As", "Ga", "As", "Ga", "As", "Ga", "Ga", "P", "Ga", "P", "Ga", "P", "Ga", "P", "Ga", "P", "As", "As", "As", "As", "As", "Ga", "Ga", "Ga", "Ga", "Ga", "P", "Ga", "Ga", "Ga", "Ga", "Ga", "P", "P", "P", "P", "Ga", "Ga", "As", "Ga", "As", "Ga", "As", "Ga", "As", "As", "Pd", "Pd", "Pd", "Pd", "Pd", "Pd", "Pd", "Pd", "Pd", "Pd", "Pd", "Pd", "Hf", "Hf", "Hf", "Hf", "Hf", "Hf", "Hf", "Hf", "Pd", "Pd", "Pd", "Pd", "Pd", "Pd", "Pd", "Pd", "Pd", "Pd", "Pd", "Pd", "Pd", "Pd", "Pd", "Pd", "Pd", "Pd", "Pd", "Pd", "Pd", "Pd", "Pd", "Pd", "Hf", "Hf", "Hf", "Hf", "Hf", "Hf", "Hf", "Hf", "Pd", "Pd", "Pd", "Pd", "Pd", "Pd", "Pd", "Pd", "Pd", "Pd", "Pd", "Pd", "Pd", "Pd", "Pd", "Pd", "Pd", "Pd", "Pd", "Pd", "Pd", "Pd", "Pd", "Pd", "Hf", "Hf", "Hf", "Hf", "Hf", "Hf", "Hf", "Hf", "Pd", "Pd", "Pd", "Pd", "Pd", "Pd", "Pd", "Pd", "Pd", "Pd", "Pd", "Pd", "Pd", "Pd", "Pd", "Pd", "Pd", "Pd", "Pd", "Pd", "Pd", "Pd", "Pd", "Pd", "Hf", "Hf", "Hf", "Hf"], "cartesian_positions_angstrom": [[-17.971, 3.205, -16.395], [-15.556, 1.851, -16.376], [-0.802, 1.752, -16.373], [-5.734, 1.882, -16.339], [-13.061, 0.478, -16.343], [-10.631, 4.733, -16.345], [-8.148, 3.277, -16.356], [-3.241, 0.43, -16.362], [-15.553, 4.589, -16.353], [-5.729, 4.607, -16.33], [-10.642, 1.882, -16.323], [-0.818, 4.604, -16.335], [-3.231, 3.208, -16.275], [-13.066, 3.255, -16.251], [-18.006, 0.41, -16.254], [-8.183, 0.517, -16.212], [-19.633, 3.098, -14.205], [-9.833, 3.398, -14.198], [-14.759, 0.43, -14.155], [-4.886, 0.438, -14.155], [-12.266, 4.764, -14.045], [-7.3, 4.676, -14.052], [-14.737, 3.175, -14.061], [-17.154, 1.839, -14.091], [-2.414, 1.736, -14.072], [-4.889, 3.162, -14.03], [-17.197, 4.596, -14.053], [-2.438, 4.563, -14.05], [-7.334, 1.894, -13.976], [-12.304, 1.906, -13.989], [-19.632, 0.386, -13.911], [-9.816, 0.625, -13.87], [-3.994, 4.363, -11.891], [-15.606, 4.329, -11.851], [-1.993, 2.826, -11.886], [-19.602, 4.374, -11.834], [-17.605, 2.79, -11.826], [-13.678, 2.671, -11.804], [-11.632, 3.997, -11.792], [-5.951, 2.651, -11.779], [-7.996, 4.018, -11.78], [-9.785, 2.191, -11.751], [-1.972, 1.493, -9.873], [-13.723, 1.35, -9.834], [-17.669, 1.476, -9.833], [-5.922, 1.368, -9.798], [-11.78, 5.521, -9.853], [-7.853, 5.523, -9.827], [-3.922, 5.702, -9.827], [0.003, 5.738, -9.819], [-15.724, 5.672, -9.812], [-9.816, 1.256, -9.664], [-13.751, 2.702, -7.874], [-5.89, 2.718, -7.846], [-1.964, 2.768, -7.873], [-17.682, 2.774, -7.856], [-9.825, 2.728, -7.808], [-0.0, 4.217, -7.894], [-3.933, 4.186, -7.902], [-15.705, 4.176, -7.884], [-11.8, 4.136, -7.855], [-7.845, 4.136, -7.839], [-15.724, 0.045, -5.904], [-17.687, 1.402, -5.902], [-11.8, 0.038, -5.902], [-13.762, 1.384, -5.892], [-7.853, 0.046, -5.896], [-9.827, 1.372, -5.87], [-3.919, 0.043, -5.908], [-5.884, 1.382, -5.885], [-0.0, 0.059, -5.901], [-1.962, 1.406, -5.908], [-15.722, 4.171, -3.931], [-17.687, 2.732, -3.931], [-11.791, 4.171, -3.931], [-13.756, 2.732, -3.931], [-7.861, 4.171, -3.931], [-9.826, 2.732, -3.931], [-3.93, 4.171, -3.931], [-5.896, 2.732, -3.931], [0.0, 4.171, -3.931], [-1.965, 2.732, -3.931], [-15.722, 0.049, -1.965], [-17.687, 1.39, -1.965], [-11.791, 0.049, -1.965], [-13.756, 1.39, -1.965], [-7.861, 0.049, -1.965], [-9.826, 1.39, -1.965], [-3.93, 0.049, -1.965], [-5.896, 1.39, -1.965], [0.0, 0.049, -1.965], [-1.965, 1.39, -1.965], [-15.722, 4.171, 0.0], [-17.687, 2.732, 0.0], [-11.791, 4.171, 0.0], [-13.756, 2.732, 0.0], [-7.861, 4.171, 0.0], [-9.826, 2.732, 0.0], [-3.93, 4.171, 0.0], [-5.896, 2.732, 0.0], [0.0, 4.171, 0.0], [-1.965, 2.732, 0.0], [-15.722, 0.049, 1.965], [-17.687, 1.39, 1.965], [-11.791, 0.049, 1.965], [-13.756, 1.39, 1.965], [-7.861, 0.049, 1.965], [-9.826, 1.39, 1.965], [-3.93, 0.049, 1.965], [-5.896, 1.39, 1.965], [0.0, 0.049, 1.965], [-1.965, 1.39, 1.965], [-15.722, 4.171, 3.931], [-17.687, 2.732, 3.931], [-11.791, 4.171, 3.931], [-13.756, 2.732, 3.931], [-7.861, 4.171, 3.931], [-9.826, 2.732, 3.931], [-3.93, 4.171, 3.931], [-5.896, 2.732, 3.931], [0.0, 4.171, 3.931], [-1.965, 2.732, 3.931], [-15.713, 0.036, 5.903], [-17.686, 1.37, 5.871], [-11.789, 0.043, 5.905], [-13.751, 1.382, 5.893], [-7.86, 0.057, 5.902], [-9.825, 1.401, 5.903], [-3.942, 0.042, 5.91], [-5.899, 1.404, 5.909], [-0.008, 0.044, 5.897], [-1.977, 1.38, 5.886], [-0.016, 4.133, 7.841], [-15.712, 4.132, 7.855], [-11.807, 4.173, 7.885], [-3.927, 4.182, 7.903], [-7.861, 4.214, 7.896], [-17.688, 2.725, 7.81], [-9.831, 2.769, 7.859], [-5.897, 2.764, 7.875], [-1.971, 2.714, 7.848], [-13.76, 2.697, 7.876], [-17.697, 1.251, 9.665], [-11.789, 5.664, 9.817], [-7.864, 5.729, 9.825], [-3.938, 5.695, 9.83], [-0.007, 5.517, 9.832], [-15.733, 5.514, 9.854], [-1.938, 1.362, 9.801], [-9.844, 1.468, 9.836], [-13.79, 1.343, 9.835], [-5.889, 1.486, 9.875], [-1.909, 2.646, 11.782], [-17.721, 2.182, 11.754], [-19.514, 4.011, 11.786], [-13.838, 2.659, 11.809], [-15.88, 3.991, 11.793], [-9.908, 2.778, 11.833], [-7.908, 4.362, 11.839], [-5.864, 2.813, 11.893], [-11.907, 4.317, 11.856], [-3.866, 4.355, 11.895], [-7.884, 0.365, 13.92], [-17.701, 0.605, 13.874], [-15.212, 1.884, 13.995], [-0.531, 1.874, 13.982], [-5.426, 4.542, 14.057], [-10.319, 4.573, 14.062], [-2.976, 3.141, 14.035], [-5.451, 1.715, 14.077], [-10.361, 1.816, 14.096], [-12.779, 3.153, 14.067], [-15.251, 4.743, 14.052], [-0.564, 4.655, 14.059], [-2.978, 0.42, 14.161], [-12.758, 0.409, 14.16], [-17.683, 3.377, 14.205], [-7.883, 3.078, 14.211], [-19.334, 0.494, 16.219], [-9.511, 0.387, 16.262], [-14.45, 3.23, 16.258], [-4.634, 3.184, 16.282], [-7.047, 4.58, 16.343], [-16.875, 1.858, 16.33], [-2.135, 4.584, 16.337], [-11.964, 4.565, 16.36], [-4.623, 0.407, 16.369], [-16.884, 4.71, 16.353], [-19.367, 3.253, 16.364], [-2.13, 1.859, 16.346], [-14.455, 0.454, 16.352], [-7.063, 1.728, 16.38], [-11.96, 1.827, 16.382], [-9.545, 3.181, 16.402], [-2.984, 3.216, 18.632], [-17.734, 0.458, 18.639], [-12.818, 3.206, 18.653], [-7.902, 0.398, 18.655], [-0.525, 1.83, 18.638], [-15.269, 4.614, 18.649], [-10.354, 1.802, 18.668], [-5.436, 4.58, 18.65], [-5.437, 1.805, 18.655], [-0.528, 4.627, 18.642], [-15.264, 1.836, 18.64], [-10.356, 4.595, 18.667], [-2.979, 0.433, 18.686], [-17.725, 3.232, 18.681], [-12.811, 0.422, 18.692], [-7.901, 3.19, 18.696], [-1.338, 3.221, 20.938], [-16.091, 0.444, 20.944], [-11.174, 3.199, 20.954], [-6.261, 0.415, 20.95], [-3.819, 4.572, 20.955], [-18.563, 1.808, 20.957], [-13.654, 4.577, 20.964], [-8.735, 1.778, 20.967], [-6.237, 3.199, 20.962], [-1.322, 0.438, 20.962], [-16.069, 3.218, 20.958], [-11.156, 0.421, 20.974], [-3.819, 1.845, 20.955], [-18.559, 4.638, 20.958], [-13.655, 1.847, 20.963], [-8.737, 4.61, 20.969], [-5.434, 1.81, 23.258], [-0.524, 4.608, 23.263], [-15.265, 1.827, 23.265], [-10.353, 4.591, 23.272], [-2.977, 3.21, 23.259], [-17.72, 0.438, 23.264], [-12.812, 3.209, 23.27], [-7.894, 0.418, 23.264], [-0.523, 1.827, 23.264], [-15.265, 4.608, 23.266], [-10.354, 1.81, 23.27], [-5.435, 4.592, 23.256], [-2.977, 0.429, 23.261], [-17.72, 3.217, 23.264], [-12.811, 0.429, 23.267], [-7.894, 3.199, 23.264], [-4.614, 3.197, 25.576], [-19.35, 0.442, 25.585], [-14.451, 3.218, 25.592], [-9.528, 0.413, 25.579], [-2.135, 4.575, 25.564], [-16.878, 1.806, 25.571], [-11.97, 4.571, 25.573], [-7.054, 1.776, 25.56], [-2.134, 1.845, 25.564], [-16.882, 4.637, 25.57], [-11.97, 1.843, 25.572], [-7.051, 4.608, 25.558], [-19.372, 3.217, 25.57], [-14.467, 0.436, 25.566], [-9.551, 3.197, 25.566], [-4.633, 0.419, 25.554], [-2.971, 3.203, 27.873], [-17.708, 0.455, 27.887], [-12.805, 3.212, 27.894], [-7.887, 0.394, 27.872], [-0.526, 1.833, 27.888], [-15.262, 4.623, 27.885], [-10.353, 1.801, 27.872], [-5.433, 4.592, 27.86], [-5.435, 1.798, 27.858], [-0.521, 4.611, 27.879], [-15.264, 1.826, 27.888], [-10.353, 4.576, 27.877], [-2.979, 0.418, 27.835], [-17.717, 3.229, 27.846], [-12.811, 0.429, 27.841], [-7.889, 3.186, 27.831]]}}], "run_times": ["structure search with the learned potential PET-MAD (274 atoms): 1,981 s on 16 vCPUs (AMD EPYC).", "r²SCAN relaxation in our DFT code (274 atoms): 557 s on 60 vCPUs (AMD EPYC).", "r²SCAN single point in our DFT code (274 atoms): 8,807 s on 60 vCPUs (Intel Xeon)."]}